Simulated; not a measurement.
{"compound": "Cr(C7H5F3)(C7H5N)", "formula": "C14H10CrF3N", "g_per_mol": 301.2, "ligands_with_charges_guessed_from_their_bond_lengths": {"C7H5F3": "FC(F)(F)c1ccccc1, bound by 6 C", "C7H5N": "N#Cc1ccccc1, bound by 6 C"}, "crystal": "The start is a measured structure (at 120 K, Khrustalev et al., 2005, doi:10.1107/S0108768105008797; COD 2100013). As it's used here, it's in P2_1/c and is made of molecules, with 4 C14H10CrF3N in a primitive cell.", "method": "Plane-wave PAW DFT in VASP 6.6.1, at 520 eV, without spin–orbit coupling. rev-vdW-DF2 relaxed the crystal, with its cell and in its starting symmetry unless a mode at Γ proved clearly unstable, and the free molecule. r²SCAN-D4, r²SCAN+rVV10 and, in all but the dearest crystals, PBE0-D4 are single points on those structures. The compound is taken to stay this crystal and to evaporate whole: melting, other crystal forms, the loss of a ligand and decomposition weren't calculated, so a value doesn't show that it can be sublimed. Each molecule is in a cube that keeps it over 9 Å from its images, with a dipole correction. The crystal's k-mesh is 2×2×1 for its energies, in a primitive cell of 7.7×9.7×15.7 Å, and repeats over at least 10.5 Å for its relaxation. PBE0's exact exchange is cut off at 7 Å in both phases. No larger or smaller molecule was tried in the vapour. Every method shares rev-vdW-DF2's harmonic vibrations. The crystal has no thermal expansion or disorder, which overstates the entropy of sublimation and the pressure. The gas is ideal, with one conformer and any mirror image. Above its melting point the real pressure is the liquid's, which is lower. The vibrations come from finite differences, of 0.007 Å in the gas and 0.007 Å in the crystal, in a cell of 232 atoms at one k-point, with Phonopy and no dipole–dipole correction. Imaginary modes count as real, and none as under 8 cm⁻¹. By our own approximation, each group that can turn has a weak further spring, so that its entropy tends to a free rotor's and doesn't grow without limit.", "known_errors": ["In a check against measurements, rev-vdW-DF2 met our marks for enthalpies and temperatures, but missed our mark for changes between like compounds. They're mostly halides, carbonyls, cyclopentadienyls and β-diketonates, with no amide or alkoxide. Some vibrations, single points and gases' shapes were redone after its first scores.", "On 69 measured crystals the enthalpy's mean error was 13% in rev-vdW-DF2, 13% in r²SCAN-D4, 19% in r²SCAN+rVV10 and 11% in PBE0-D4, with biases of +8%, +3%, +17% and +3%. Part of that is the measurements', as two of one compound differ by 13% on average, in the 39 that have several. In rev-vdW-DF2 the change between 92 like pairs was off by 14 kJ/mol (81% of its mean size), with the right sign in 40 of the 53 changes of 10 kJ/mol or more.", "On 29, the kelvins at which a measured pressure is reached were off by 8%, 12%, 8% and 12%, in that order of methods, and the pressures by a mean 1.0, 1.6, 1.0 and 1.7 powers of ten. For the 16 metal-organics, hypothetical packings included, log10 of the calculated pressure over the measured one averaged +1.2, +1.9, +0.1 and +2.4, and 9 M(acac)3's entropies of sublimation were 12 to 20% too high, which r²SCAN+rVV10's high enthalpies offset.", "Hypothetical packings were off by 24% in 25 enthalpies and 15% in 6 temperatures, in rev-vdW-DF2. The worst temperature, ZrBr4's, was off by -44%.", "A second DFT program, our DFT code, repeated 44 early crystals' static energies on the same structures. It differed by a mean 1.5% in r²SCAN+rVV10, but was always lower in rev-vdW-DF2: by 4 to 7% for compounds with carbon, and by up to 18% for halides.", "In small crystals, 680 eV (six tested) or finer grids (five) moved the static energies by 0.6% at most. Another 3 Å on the least vacuum and the mesh's least repeat (eleven) moved them by up to 0.3%, or 2% in SbI3. A larger cell for the vibrations moved six crystals' entropies by up to 1.6%, and their lowest optical modes by up to 7%, but in 39 whose first cell had forces of over 0.04 eV/Å it moved the entropy by up to 6%, and in 17 of those a low mode by 10 to 58%. ", "For a random 30 early molecules of over 35 atoms, a longer search of the gas's shapes, from another seed, gained at most 0.6 kJ/mol (0.3% of the static energy). "], "spin": {"net_unpaired_electrons": "0", "about": "The lowest that was found in r²SCAN, for the molecule in its starting shape. It's held in both phases, with the crystal's molecules parallel.", "others_in_kJ_per_mol_above_it": {"2": 138, "4": 354}}, "sublimation": [{"change": "Cr(C7H5F3)(C7H5N), crystal → Cr(C7H5F3)(C7H5N), gas", "static_energy_kJ_per_mol": {"rev-vdW-DF2": 113.8, "r²SCAN-D4": 106.0, "r²SCAN+rVV10": 123.1, "PBE0-D4": 102.2, "range": "20.9 kJ/mol, 19% of their mean size"}, "enthalpy_at_298_K_kJ_per_mol": {"rev-vdW-DF2": 108.4, "r²SCAN-D4": 100.7, "r²SCAN+rVV10": 117.8, "PBE0-D4": 96.8, "range": "21.0 kJ/mol, 20% of their mean size"}, "entropy_at_298_K_and_1_bar_J_per_mol_K": 213, "zero_point_change_kJ_per_mol": -2.9}], "vapour_pressure_over_the_crystal": {"°C": [25, 75, 125, 175], "log10_Pa": {"r²SCAN-D4": [-1.5, 1.0, 4.3], "r²SCAN+rVV10": [-4.5, -1.6, 0.6, 2.3], "PBE0-D4": [-0.8, 1.6, 4.8]}, "K_at_which_it_is_133_Pa_(1_Torr)": {"rev-vdW-DF2": 406, "r²SCAN-D4": 376, "r²SCAN+rVV10": 441, "PBE0-D4": 362, "range": "79 K, 20% of their mean size"}}, "parts_of_the_first_static_energy_kJ_per_mol": {"parting_the_rigid_molecules_in_rev-vdW-DF2": 118.9, "their_relaxing_in_the_gas_in_rev-vdW-DF2": -5.1, "the_D4_term_of_r²SCAN-D4": 57.3, "the_D4_term_of_PBE0-D4": 92.9}, "in_rev-vdW-DF2": {"mean_bonds_Å": {"measured": {"Cr–C": 2.142}, "relaxed_crystal": {"Cr–C": 2.134}, "gas": {"Cr–C": 2.136}}, "crystal": {"density_g_per_cm3": 1.715, "short_contacts_between_molecules_Å": {"N···H": 2.48, "C···H": 2.65, "F···H": 2.35, "Cr···N": 4.38}, "lowest_optical_modes_at_Γ_cm-1": "33 34 34 36 38 40 42 46 47 48 50 50", "space_group": "P2_1/c", "hall_symbol": "-P 2ybc", "cell_Å_and_degrees": [9.699, 7.739, 15.719, 90.0, 98.643, 90.0], "fractional_sites": "Cr 0.2395 0.2862 0.1589; F 0.6526 0.1408 0.0914; F 0.5657 0.4029 0.0821; F 0.4712 0.1995 0.9943; N 0.0838 0.1446 0.9042; C 0.0940 0.2308 0.9659; C 0.5285 0.2320 0.0778; C 0.1519 0.5197 0.1996; C 0.2557 0.1051 0.2625; C 0.0459 0.3920 0.1853; C 0.2330 0.5589 0.1339; C 0.2420 0.0146 0.1827; C 0.3612 0.2317 0.2824; C 0.0235 0.2973 0.1074; C 0.2112 0.4677 0.0550; C 0.3323 0.0526 0.1223; C 0.4500 0.2740 0.2218; C 0.1074 0.3346 0.0417; C 0.4346 0.1851 0.1411; H 0.1746 0.5820 0.2626; H 0.1817 0.0822 0.3072; H 0.9909 0.3551 0.2382; H 0.3182 0.6524 0.1458; H 0.1566 0.9230 0.1654; H 0.3666 0.3065 0.3417; H 0.9491 0.1903 0.0985; H 0.2777 0.4911 0.0060; H 0.3168 0.9905 0.0591; H 0.5252 0.3791 0.2345"}, "gas": {"Cr(C7H5F3)(C7H5N)": {"search": "The learned potential OrbMol-v2 relaxed 24 shaken starts, with any groups turned, and no other isomer tried. DFT relaxed the shape that it has in the crystal's start, and the potential's lowest. The second ended lower, by 1.1 kJ/mol. One ring was then turned halfway to its next atom and it was relaxed again, which lowered it by 0.7 kJ/mol.", "ligand_atoms_at_bonding_distance": "Cr has 12 C", "dipole_D": 4.18, "symmetry_within_0.3_Å": {"symmetry_number": 1, "is_chiral": true}, "lowest_modes_cm-1": "26 46 73 83 152 159 177 188 247 271 314 325", "structure_Å": "Cr 0.335 -0.500 0.332; F -3.168 2.150 -0.263; F -1.227 2.472 -1.238; F -1.418 2.690 0.944; N 2.490 -2.523 -2.700; C 2.340 -1.819 -1.781; C -1.819 1.935 -0.126; C 1.587 0.714 1.571; C -0.878 -2.262 0.379; C 1.576 1.254 0.259; C 1.915 -0.653 1.773; C -1.178 -1.459 1.512; C -0.933 -1.701 -0.922; C 1.838 0.428 -0.857; C 2.199 -1.490 0.671; C -1.505 -0.093 1.350; C -1.238 -0.331 -1.097; C 2.150 -0.958 -0.657; C -1.505 0.481 0.047; H 1.313 1.343 2.420; H -0.575 -3.303 0.511; H 1.280 2.293 0.100; H 1.890 -1.078 2.780; H -1.101 -1.880 2.517; H -0.645 -2.303 -1.788; H 1.763 0.822 -1.873; H 2.394 -2.555 0.814; H -1.675 0.542 2.223; H -1.209 0.119 -2.091"}}}, "run_times": ["r²SCAN single point on a molecule, to choose its spin, in VASP, 3 runs (29 atoms): 85 to 523 s each on 16 vCPUs (AMD EPYC).", "rev-vdW-DF2 relaxation of a crystal and its cell in VASP (116 atoms): 1,707 s on 16 vCPUs (AMD EPYC).", "rev-vdW-DF2 force constants of a crystal by finite differences in VASP, 8 runs (232 atoms): 3,559 to 6,278 s each on 32 vCPUs (AMD EPYC).", "phonons and free energies from the force constants, in Phonopy (116 atoms): 4 s on 4 vCPUs (Intel Xeon).", "single points on a crystal, up to r²SCAN+rVV10, in VASP (116 atoms): 472 s on 16 vCPUs (AMD EPYC).", "single points on a crystal, up to PBE0, in VASP (116 atoms): 3,208 s on 16 vCPUs (AMD EPYC).", "rev-vdW-DF2 single point on a molecule in its crystal's shape, in VASP (29 atoms): 139 s on 16 vCPUs (AMD EPYC).", "a search of a molecule's shapes, with the learned potential OrbMol-v2 (29 atoms): 74 s on 8 vCPUs (Intel Xeon).", "rev-vdW-DF2 relaxation of a molecule in VASP, 3 runs (29 atoms): 752 to 1,601 s each on 16 vCPUs (AMD EPYC, Intel Xeon).", "rev-vdW-DF2 force constants of a molecule by finite differences in VASP, 3 runs (29 atoms): 2,010 to 2,469 s each on 16 vCPUs (AMD EPYC, Intel Xeon).", "single points on a molecule, up to r²SCAN+rVV10, in VASP (29 atoms): 375 s on 16 vCPUs (Intel Xeon).", "single points on a molecule, up to PBE0, in VASP (29 atoms): 239 s on 16 vCPUs (Intel Xeon)."]}